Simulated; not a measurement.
{"formula": "AgGaAl2", "space_group": "R-3m", "property": "plasma frequency and Fermi velocity", "method": {"name": "r²SCAN", "program": "The DFT code and BoltzTraP2 26.3.1", "known_error": "In our tests on 28 metals, its plasma frequencies missed the measured ones by 13% in the median and were mostly too high, most of all in the magnets Fe and FeSn, at 1.7 and 2.6 times the measured."}, "notes": ["BoltzTraP2 interpolated the bands from 910 irreducible k-points. The sums over the Fermi surface are at 300 K, without spin–orbit coupling. The plasma frequency is Drude's, unscreened. All electrons are taken to have one mean free path λ, which isn't calculated. Correlations that make electrons heavier are left out."], "values": {"plasma_frequency_eV": 9.07, "rms_fermi_velocity_1e5_m_per_s": 13.2, "resistivity_times_mean_free_path_1e-16_ohm_m2": 8.32, "lowest_plasma_frequency_eV": 7.4, "highest_plasma_frequency_eV": 9.79, "resistivity_times_mean_free_path_along_best_axis_1e-16_ohm_m2": 7.34, "resistivity_times_mean_free_path_along_worst_axis_1e-16_ohm_m2": 11.4}, "structure": {"cell": {"a": 2.992, "c": 25.63}, "sites": [["Ag", "3a", 0, 0, 0], ["Ga", "3b", 0, 0, 0.5], ["Al", "6c", 0, 0, 0.2494]], "relaxed_in": "r²SCAN", "starting_structure": "a calculated one from the Alexandria database"}, "ground_state": {"method": "r²SCAN", "program": "dft", "energy_above_hull_meV_per_atom": 45, "magnetic_order": "none"}, "notes_on_the_results": {"notes": ["The plasma frequency is 9.79 eV in the ab plane and 7.40 along c, with a root mean square of 9.07. On their own k-mesh, these sums have 0.30 states per eV and atom at the Fermi level.", "The resistivity times λ is 7.34 × 10⁻¹⁶ Ω m² in the ab plane and 11.4 along c, with a harmonic mean of 8.32."]}, "run_times": {"this_property": ["r²SCAN single point with band energies, 4 runs (4 atoms, 784 k-points): from 8 s (bands at 130 k-points) to 11 s (bands at 320 k-points) on 4 vCPUs (AMD EPYC), summing to 38 s.", "r²SCAN single point with band energies (4 atoms, 784 k-points, bands at 910 k-points): 6 s on 16 vCPUs (AMD EPYC).", "BoltzTraP2, band interpolation and Boltzmann transport, 3 runs (4 atoms, 4 bands): from 8 s (130 irreducible k-points) to 13 s (338 irreducible k-points) on 4 vCPUs, summing to 33 s.", "Together these used 6.3 vCPU-minutes."]}}